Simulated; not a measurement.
{"formula": "Sb2S3", "space_group": "Pnma", "property": "a dopant's or impurity's charge states, levels and formation energy", "of": {"defect": "Rh on Sb's site", "site": ["Sb", "4c", 0.3524, 0.25, 0.9652]}, "series": ["Guests on Sb's site in Sb2S3 (Pnma)", "Rh on Sb's site in different crystals"], "results": {"r²SCAN+rVV10": {"method": {"name": "r²SCAN+rVV10 supercell at one k-point, searched from several starting structures in PBEsol, corrected for its size, and set against HSE06's band edges", "program": "VASP 6.6.1 for the supercells and the alignment of the band edges, and our DFT code for the host's permittivities, gap in HSE06 and competing phases, with our own scripts for the search, the relaxations and the size correction", "known_error": "As it's run here, against 33 measured levels of 4d and 5d metals on a site (21 in Si or Ge), this method was 0.18 eV off on average, or 14% of the gap (35% at worst), and mostly too high, where guessing mid-gap is 26% off. Any that it didn't find in the gap (5) count as at its edge. That passed our mark. The tests of the method as it's run here weren't blind: the calculation, and our rules for which values count, were refined after results on those cases had been seen, though nothing was fitted to them. Formation energies were checked only for 8 interstitial 3d metals in Si, and were 0.43 eV (16%) from measured ones on average, and mostly too low.", "formation_energies": "They are VASP's, and aren't shifted to our DFT code's, since no repeat in that code gave one. Only one of the host's elements is set by our DFT code's formation energy of the host. VASP's PAW files here are lighter, and on 247 binary compounds such files' formation energies differed from our DFT code's by 2% on average, but by up to 0.6 eV an ion in oxides."}, "values": {"stable_charges": null, "transition_levels": null, "formation_energy_with_fermi_level_at_valence_band_top_eV": null, "formation_energy_with_fermi_level_in_mid_gap_eV": null}}, "HSE06": {"method": {"name": "HSE06 supercell at one k-point, with the atoms relaxed from where r²SCAN+rVV10 left them after a search in PBEsol, and also from where the other hybrid did, and corrected for its size", "program": "Our DFT code, after the semilocal runs in VASP 6.6.1, with our own scripts for the search, the relaxations and the size correction", "known_error": "As it's run here, against 33 measured levels of 4d and 5d metals on a site (21 in Si or Ge), this method was 0.12 eV off on average, or 10% of the gap (32% at worst), and mostly too high, where guessing mid-gap is 26% off. Any that it didn't find in the gap (6) count as at its edge. That passed our mark. The tests of the method as it's run here weren't blind: the calculation, and our rules for which values count, were refined after results on those cases had been seen, though nothing was fitted to them."}, "values": {"stable_charges": null, "transition_levels": null}}, "DD-RSH-CAM": {"method": {"name": "DD-RSH-CAM supercell at one k-point, with the atoms relaxed from where r²SCAN+rVV10 left them after a search in PBEsol, and also from where the other hybrid did, and corrected for its size", "program": "Our DFT code, after the semilocal runs in VASP 6.6.1, with our own scripts for the search, the relaxations and the size correction", "known_error": "As it's run here, against 31 measured levels of 4d and 5d metals on a site (21 in Si or Ge), this method was 0.17 eV off on average, or 13% of the gap (32% at worst), and mostly too high, where guessing mid-gap is 25% off. Any that it didn't find in the gap (6) count as at its edge. That passed our mark. It gave no value for 2 more. The tests of the method as it's run here weren't blind: the calculation, and our rules for which values count, were refined after results on those cases had been seen, though nothing was fitted to them."}, "values": {"stable_charges": null, "transition_levels": null}}}, "explaining_quantities": {"about": "These are for the first supercell, and the charges that came out stable, except those whose energy is only an estimate. Each functional relaxes from the last one's structure, and stops once it's predicted to gain under 8 meV more (16 in r²SCAN, after its first step), so distances may be a few hundredths of an Å off its own minimum, or still the last one's. One k-point can split bonds that should be equal, by as much as 6% for a soft centre in a narrow gap, and so a splitting of that size doesn't show a real distortion. A guest's move off its site may be false too. Orbitals are Kohn–Sham ones at the supercell's one k-point, which misses the band edges, and count from that functional's own valence-band top with no correction for the cell's charge, so they aren't transition levels. The nearest atoms needn't all be bonded.", "host_band_edges_on_r²SCAN+rVV10's_structure_with_the_mean_potentials_aligned": {"r²SCAN+rVV10": {"valence_band_top_eV": 0.0, "conduction_band_bottom_eV": 1.45}, "HSE06": {"valence_band_top_eV": -0.23, "conduction_band_bottom_eV": 1.6}}, "r²SCAN+rVV10": {"moments_and_shares": "within VASP's atomic spheres", "nearest_atoms_of_the_replaced_atom_Å": {"S": [2.47, 2.68, 2.68, 2.84, 2.84]}, "by_charge": {"+2": {"is_settled": false, "nearest_atoms_Å": {"S": [2.24, 2.36, 2.36, 2.38, 2.38]}, "guest_off_its_site_Å": 0.45, "largest_move_of_a_host_atom_Å": 0.91, "the_cell's_moment_μB": 0, "highest_filled_orbital": {"eV": -0.05, "percent_on_the_guest": 3}, "lowest_empty_orbital": {"eV": 1.18, "percent_on_the_guest": 44}}, "+1": {"is_settled": false, "nearest_atoms_Å": {"S": [2.25, 2.34, 2.35, 2.42, 2.42]}, "percent_of_the_trapped_carrier_on_the_guest": 26}, "0": {"is_settled": false, "nearest_atoms_Å": {"S": [2.25, 2.39, 2.39, 2.39, 2.39]}, "largest_move_of_a_host_atom_Å": 0.39, "the_cell's_moment_μB": 0, "highest_filled_orbital": {"eV": 0.01, "percent_on_the_guest": 27}, "lowest_empty_orbital": {"eV": 1.29, "percent_on_the_guest": 54}}, "-2": {"is_settled": false, "nearest_atoms_Å": {"S": [2.34, 2.4, 2.4, 2.42, 2.43, 2.44]}, "guest_off_its_site_Å": 0.37, "largest_move_of_a_host_atom_Å": 1.22, "the_cell's_moment_μB": 0, "highest_filled_orbital": {"percent_on_the_guest": 7}, "lowest_empty_orbital": {"eV": 1.5, "percent_on_the_guest": 36}}, "-4": {"is_settled": false, "nearest_atoms_Å": {"S": [2.34, 2.35, 2.4, 2.44, 2.45, 2.46]}, "largest_move_of_a_host_atom_Å": 1.24, "the_cell's_moment_μB": 0, "highest_filled_orbital": {"eV": 0.59, "percent_on_the_guest": 3}, "lowest_empty_orbital": {"eV": 1.71, "percent_on_the_guest": 20}}}}, "HSE06": {"moments_and_shares": "Hirshfeld's and Voronoi's, in our DFT code", "nearest_atoms_of_the_replaced_atom_Å": {"S": [2.44, 2.67, 2.67, 2.82, 2.83]}, "by_charge": {"+2": {"is_settled": false, "nearest_atoms_Å": {"S": [2.23, 2.36, 2.36, 2.36, 2.36]}, "guest_off_its_site_Å": 0.45, "largest_move_of_a_host_atom_Å": 0.92, "the_cell's_moment_μB": 0, "highest_filled_orbital": {"eV": -0.09, "percent_on_the_guest": 1}, "lowest_empty_orbital": {"eV": 1.7, "percent_on_the_guest": 16}}, "0": {"is_settled": false, "nearest_atoms_Å": {"S": [2.23, 2.38, 2.38, 2.38, 2.38]}, "guest_off_its_site_Å": 0.34, "largest_move_of_a_host_atom_Å": 0.38, "the_cell's_moment_μB": 0, "highest_filled_orbital": {"percent_on_the_guest": 8}, "lowest_empty_orbital": {"eV": 1.87, "percent_on_the_guest": 36}}, "-4": {"is_settled": false, "nearest_atoms_Å": {"S": [2.32, 2.34, 2.37, 2.43, 2.44, 2.44]}, "largest_move_of_a_host_atom_Å": 1.34, "the_cell's_moment_μB": 0, "highest_filled_orbital": {"eV": 0.58, "percent_on_the_guest": 1}, "lowest_empty_orbital": {"eV": 2.15, "percent_on_the_guest": 3}}}}, "DD-RSH-CAM": {"moments_and_shares": "Hirshfeld's and Voronoi's, in our DFT code", "nearest_atoms_of_the_replaced_atom_Å": {"S": [2.44, 2.67, 2.67, 2.82, 2.83]}, "by_charge": {"+2": {"is_settled": false, "nearest_atoms_Å": {"S": [2.23, 2.36, 2.36, 2.37, 2.36]}, "guest_off_its_site_Å": 0.45, "largest_move_of_a_host_atom_Å": 0.92, "the_cell's_moment_μB": 0, "highest_filled_orbital": {"eV": -0.11, "percent_on_the_guest": 0}, "lowest_empty_orbital": {"eV": 1.71, "percent_on_the_guest": 9}}, "0": {"is_settled": false, "nearest_atoms_Å": {"S": [2.23, 2.38, 2.39, 2.39, 2.39]}, "guest_off_its_site_Å": 0.34, "largest_move_of_a_host_atom_Å": 0.38, "the_cell's_moment_μB": 0, "highest_filled_orbital": {"eV": -0.17, "percent_on_the_guest": 4}, "lowest_empty_orbital": {"eV": 1.91, "percent_on_the_guest": 33}}, "-2": {"is_settled": false, "nearest_atoms_Å": {"S": [2.32, 2.38, 2.4, 2.41, 2.41, 2.42]}, "guest_off_its_site_Å": 0.38, "largest_move_of_a_host_atom_Å": 1.27, "the_cell's_moment_μB": 0, "highest_filled_orbital": {"eV": 0.58, "percent_on_the_guest": 2}, "lowest_empty_orbital": {"eV": 2.01, "percent_on_the_guest": 10}}, "-4": {"is_settled": false, "nearest_atoms_Å": {"S": [2.32, 2.32, 2.37, 2.43, 2.43, 2.44]}, "largest_move_of_a_host_atom_Å": 1.3, "the_cell's_moment_μB": 0, "highest_filled_orbital": {"eV": 0.59, "percent_on_the_guest": 1}, "lowest_empty_orbital": {"eV": 2.14, "percent_on_the_guest": 2}}}}}, "structure": {"host": {"relaxed_in": "r²SCAN+rVV10", "relaxed_by": "our DFT code", "cell": {"a": 11.467, "b": 3.841, "c": 11.223}, "sites": [["Sb", "4c", 0.029, 0.25, 0.1735], ["Sb", "4c", 0.3524, 0.25, 0.9652], ["S", "4c", 0.0497, 0.25, 0.6223], ["S", "4c", 0.2047, 0.25, 0.3092], ["S", "4c", 0.3759, 0.25, 0.561]], "starting_structure": "a calculated one from the Materials Project"}, "defect_in_r²SCAN+rVV10": {"supercell_vectors_Å": [[0.0, 0.0, -11.223], [0.0, -11.467, 0.0], [-11.522, 0.0, 0.0]], "the_16_nearest_atoms_from_the_guest_by_charge_Å": {"+2, not settled": [["S", 0.01, 2.02, -0.98], ["S", -1.71, 0.73, 1.46], ["S", 1.74, 0.71, 1.44], ["S", -1.03, -0.98, -1.9], ["S", 1.02, -0.99, -1.91], ["S", 1.9, -2.99, 0.88], ["Sb", 1.87, 3.09, 0.55], ["Sb", -1.84, 3.1, 0.56], ["S", -1.9, -3.0, 0.88], ["Sb", -3.85, -0.34, -0.07], ["Sb", 3.89, -0.36, -0.08], ["Sb", 0.02, 1.58, 3.72], ["Sb", 1.8, 1.1, -3.65], ["Sb", -1.82, 1.12, -3.66], ["S", 0.01, -2.12, 3.68], ["S", -3.75, 1.83, -1.19]], "+1, not settled": [["S", -0.06, 2.04, -0.94], ["S", 1.61, -0.79, -1.5], ["S", 1.65, 0.72, 1.51], ["S", -1.73, -0.83, -1.47], ["S", -1.73, 0.71, 1.54], ["S", 1.79, -2.9, 1.14], ["Sb", 1.8, 3.16, 0.75], ["Sb", -1.98, 3.1, 0.72], ["S", -2.05, -2.94, 1.15], ["Sb", 3.76, -0.22, 0.01], ["Sb", -3.76, -0.34, 0.1], ["Sb", 1.81, 1.13, -3.23], ["Sb", -1.99, 1.08, -3.17], ["S", 3.78, 2.01, -0.99], ["S", -0.09, -0.04, -4.44], ["S", -0.1, -2.03, 3.95]], "0, not settled": [["S", -0.01, 2.03, -0.96], ["S", 1.67, -0.82, -1.5], ["S", 1.69, 0.74, 1.51], ["S", -1.68, 0.75, 1.53], ["S", -1.68, -0.82, -1.49], ["S", 1.88, -2.9, 1.13], ["S", -1.95, -2.92, 1.13], ["Sb", 1.89, 3.13, 0.7], ["Sb", -1.89, 3.13, 0.71], ["Sb", 3.73, -0.33, 0.08], ["Sb", -3.74, -0.33, 0.08], ["Sb", 1.88, 1.08, -3.21], ["Sb", -1.91, 1.08, -3.21], ["S", -0.01, -2.02, 3.93], ["S", -3.87, 1.93, -0.93], ["S", 3.87, 1.93, -0.95]], "-2, not settled": [["S", -0.12, 2.13, -0.96], ["S", 1.67, -0.66, -1.6], ["S", -1.73, -0.8, -1.46], ["S", 1.64, 0.83, 1.57], ["S", -1.72, 0.71, 1.56], ["S", 0.89, -2.16, 0.71], ["Sb", 3.65, -0.29, 0.1], ["Sb", -1.94, 3.11, 0.72], ["Sb", -3.72, -0.36, 0.18], ["Sb", 1.8, 3.19, 0.77], ["Sb", -2.02, 1.19, -3.06], ["Sb", 1.82, 1.3, -3.18], ["S", -2.51, -2.83, 1.2], ["S", -0.1, 0.16, -4.39], ["S", 3.81, 2.01, -0.87], ["Sb", 0.18, -3.78, 2.34]], "-4, not settled": [["S", 1.61, 0.84, 1.48], ["S", -0.18, 2.15, -0.94], ["S", 1.69, -0.67, -1.56], ["S", 0.88, -2.15, 0.77], ["S", -1.7, 0.7, 1.63], ["S", -1.82, -0.8, -1.45], ["Sb", -3.72, -0.32, 0.22], ["Sb", 3.74, -0.26, 0.16], ["Sb", 1.8, 1.34, -3.01], ["Sb", -1.95, 3.1, 0.89], ["Sb", 1.81, 3.24, 0.79], ["Sb", -2.01, 1.29, -3.07], ["S", -2.46, -2.78, 1.38], ["S", -0.09, 0.21, -4.31], ["S", 3.85, 2.03, -0.86], ["Sb", 0.23, -3.73, 2.48]]}}}, "notes": {"on all the methods": ["Charges from +2 to −4 were calculated, in a supercell of 60 atoms whose images lie 11.2 Å apart. There, at one mean-value k-point, away from Γ, VASP relaxed 91 defect structures with PBEsol, and then, with r²SCAN+rVV10, the best at each charge that the defect held. A relaxation stops, often at its first step in the second functional, once it is predicted to gain under 4 meV more in the first or 8 meV in the second (16 after its first step), and that gain is counted. One that runs out of steps may have up to 50 meV left. The size correction (after Kumagai and Oba) uses a static permittivity of 11 to 126 by axis. Each of two sites of Sb had its own search through the charges. The numbers here are for the site Sb2, on which the defect costs least in PBEsol at a charge of 0.", "The levels on the other site are only for information, and are from r²SCAN+rVV10's energies, counted from HSE06's valence-band top.", "An electron that might trap itself beside it wasn't sought.", "Only the nearest neighbours are listed, so longer bonds may be left out.", "An element's sites are numbered in the order in which the structure lists them.", "Every value leaves out spin–orbit coupling, which in r²SCAN+rVV10 narrows the host's gap by 0.06 eV (4%).", "The host was relaxed with its symmetry kept. On a coarser k-mesh that both codes took, VASP's gap with the supercell's PAW files differs from our DFT code's in HSE06 by −0.042 eV (−2.3%), and in DD-RSH-CAM by −0.082 eV (−4.5%). The conduction-band bottom is set by our DFT code's gap, so depths below it from VASP's cells would change by as much against VASP's own.", "DD-RSH-CAM's share of exact exchange comes from the electronic permittivity in r²SCAN, and wasn't made self-consistent. Fitted to the screening in the random-phase approximation on r²SCAN's bands, its inverse range is 1.24 Å⁻¹.", "The search can miss a lower structure. In the quickest 59 settled defects of a random sample, twelve further random starting structures at each charge that they held lowered the least energy at some Fermi level by over 0.1 eV in 8, in r²SCAN's first supercell, and by up to 1.3 eV (26% of that gap). This record's search had no such random structures.", "These energies are the first supercell's alone, at one k-point. ", "To scale any error here, 0.1 eV is 5.5% of this crystal's gap in HSE06. The tests and other runs of ours that the methods' notes cite mostly used earlier builds of the programs."], "on r²SCAN+rVV10": ["The band edges are HSE06's, by our DFT code, 1.8 eV apart, with the top placed by VASP. Aligned by the mean electrostatic potential, HSE06's valence-band top lies 0.23 eV below r²SCAN+rVV10's, and its conduction-band bottom 0.15 eV above r²SCAN+rVV10's, whose gap is 1.45 eV with the supercell's settings. Unless it is said below, a deep level stays put while those edges move, so its depth changes by that edge's shift.", "The defect's levels aren't settled, since at a charge of +2 a rearrangement reached the far half of the cell. Started from the same rearrangement, the perfect supercell gains nothing that matters in PBEsol, so the rearrangement is the defect's own, and reaches too far for this cell.", "The study goes on without counting those runs of the defect, so none of the numbers below is settled. As the Fermi level rises through the gap, the defect's charge goes from +2 to +1, then 0, then −2, then −4. (+2/+1) lies 0.03 eV above the valence-band top and 1.80 eV below the conduction-band bottom. (+1/0) lies 0.22 eV above the valence-band top and 1.61 eV below the conduction-band bottom: its hole traps itself on and around one Rh (one with 5 S neighbours). That comes from the closed shell's own orbital, counted from the band edge, which avoids the self-interaction that spreads such a carrier. This level moves with that edge, so HSE06's shift is no part of its depth. In our tests a carrier that spreads this far over its neighbours came out 0.2 to 0.3 eV too deep in a cell of the usual size. (0/−2) lies 1.32 eV above the valence-band top and 0.51 eV below the conduction-band bottom. It takes more than one electron at once, but there the charge −1 lies 0.08 eV higher, so near that a negative U isn't shown. (−2/−4) lies 1.35 eV above the valence-band top and 0.47 eV below the conduction-band bottom. It takes more than one electron at once (negative U), and there the charge −3 lies 0.43 eV higher.", "At a charge of 0, it has 5 S at 2.25 to 2.39 Å, where Sb had 5 S at 2.47 to 2.84 Å, and lies 0.3 Å off the site. At a charge of +2, it has 5 S at 2.24 to 2.38 Å, where Sb had 5 S at 2.47 to 2.84 Å, and lies 0.4 Å off the site, and 2 S atoms have moved 0.9 Å towards the defect's site, and two S have formed a bond of 2.06 Å. At a charge of −2, it has 6 S at 2.34 to 2.44 Å, where Sb had 5 S at 2.47 to 2.84 Å, and lies 0.4 Å off the site, and one S atom has moved 1.2 Å towards the defect's site. At a charge of −4, it has 6 S at 2.34 to 2.46 Å, where Sb had 5 S at 2.47 to 2.84 Å, and lies 0.4 Å off the site, and one S atom has moved 1.2 Å towards the defect's site. At a charge of +1 the defect has the trapped hole. 26% of its orbital is on one Rh, with 12% on one Sb and 35% in all on four S, up to 6.0 Å away. The Rh's 5 bonds to S, of 2.25 to 2.39 Å, change by between −0.05 and +0.03 Å.", "Formation energy, not settled: 1.18 eV with the Fermi level in mid-gap (0.93 eV at the valence-band top and −0.79 eV at the conduction-band bottom), under the conditions of growth that favour the defect most, with chemical potentials, counted from the elements at 0 K, of −1.40 eV for Rh and −0.46 eV for Sb, in equilibrium with solid RhSbS₄ from Alexandria and solid RhSbS from the Materials Project. Where the energy is below zero, the defect would form until it had moved the Fermi level.", "At a charge of −4 the defect can capture a hole from the valence-band top, which frees 0.93 eV. Its luminescence isn't settled, since its levels aren't, so these numbers are only for information. The atoms then move, by 7.4 amu^½ Å in mass-weighted distance, and give 0.36 eV to phonons, so the emission peaks at 0.56 eV. By the forces that set off that motion, the phonons' mean energy is 12 meV, and so the Huang–Rhys factor is 31. That makes the band 0.15 eV wide at half its height in the cold, and 0.33 eV at 300 K. The two states' parabolas cross 0.22 eV up, which is the classical barrier to capture without light. Any error in HSE06's gap passes into these energies. This capture is at the level (−3/−4), 0.93 eV above the valence-band top and 0.90 eV below the conduction-band bottom. That isn't among the levels above, since the state at a charge of −3 misses being stable by 0.43 eV where it comes nearest. In that state, with one unpaired electron and 49% of the atoms' spin on one Rh and one Sb, it has 6 S at 2.33 to 2.45 Å, where Sb had 5 S at 2.47 to 2.84 Å, and lies 0.4 Å off the site, and one S atom has moved 1.2 Å towards the defect's site.", "At a charge of +2 and −4 at least one starting structure didn't settle, or moved atoms too far out for this cell, and is left out. Where Rh has a partly filled d or f shell, its levels are less sure, since r²SCAN misplaces such a shell. That near the valence-band top, and at so high a charge, (+2/+1) may not lie in the gap at all, given the error of the correction for the cell's size. The search stops at a charge of −4, though the defect may have room for more electrons. So a level may be missing, and the formation energy too high where the Fermi level is high.", "These further numbers aren't settled. Another state at a charge of +2 isn't counted, since a rearrangement reached the far half of the cell. If it is counted, then by r²SCAN+rVV10's own states, at +2, +1, 0, −1, −2, −3 and −4, without the trapped one, (+2/0) lies 0.42 eV above the valence-band top.", "The chemical potentials rest on energies at 0 K in r²SCAN+rVV10, by our DFT code, of the elements, the host and any competing phases, each relaxed within its symmetry and searched for lower magnetic states in small cells. Those phases were picked from lists of known and predicted crystals by earlier calculations and learned potentials' estimates, so one may have been missed. Unmeasured cells that seem to be only the host with a little of the guest weren't counted.", "The potentials depend on a compound of which our lists have no measured structure. If it isn't really so stable, the defect would usually cost less."], "on HSE06": ["The defect's levels aren't settled, since at a charge of +2 a rearrangement reached the far half of the cell. Started from the same rearrangement, the perfect supercell gains nothing that matters in PBEsol, so the rearrangement is the defect's own, and reaches too far for this cell. The study goes on without counting those runs of the defect, so none of the numbers below is settled.", "Our DFT code then relaxed the perfect cell and ten of the defect's structures in HSE06, on the same lattice but without dispersion forces. The perfect cell's atoms moved by up to 0.03 Å, which gained 0.14 eV, and the defect's structures were given the same moves beforehand. The valence-band top and the gap of 1.84 eV are HSE06's by our DFT code for the crystal's own cell, whose atoms were relaxed likewise, but on a k-mesh and with its symmetry kept. That widened the gap by 0.01 eV.", "At each structure's end our DFT code searched for a lower electronic state, with the net spin free. The atoms were held in that search, so it can miss a state that is lower only once they have moved. For the states that count it found none more than 0.03 eV lower.", "At a charge of −3 the defect was also relaxed from the structure and spin that it has in DD-RSH-CAM, which gave the state that counts, whose gain on relaxing is from there.", "As the Fermi level rises through the gap, the defect's charge goes from +2 to 0, then −4. (+2/0) lies 0.13 eV above the valence-band top and 1.71 eV below the conduction-band bottom. It takes more than one electron at once (negative U), and there the charge −1 lies 0.08 eV higher, −2 lies 0.01 eV higher and −3 lies 0.20 eV higher.", "Counting from the valence-band top, the study from r²SCAN+rVV10's energies, in HSE06's gap of 1.83 eV on r²SCAN's structure, has (+2/+1) at 0.03 eV; (+1/0) at 0.22 eV; (0/−2) at 1.32 eV; (−2/−4) at 1.35 eV. That study's energy at a charge of +1 isn't plain r²SCAN's, whose self-interaction tends to spread a carrier. The trapped hole's energy is taken from its orbital, as calculated in the same structure without that carrier.", "At a charge of 0, it has 5 S at 2.23 to 2.38 Å, where Sb had 5 S at 2.43 to 2.83 Å, and lies 0.3 Å off the site. At a charge of +2, it has 5 S at 2.23 to 2.36 Å, where Sb had 5 S at 2.43 to 2.83 Å, and lies 0.4 Å off the site, and 2 S atoms have moved 0.9 Å towards the defect's site, and two S have formed a bond of 2.05 Å. At a charge of −4, it has 6 S at 2.32 to 2.44 Å, where Sb had 5 S at 2.43 to 2.83 Å, and lies 0.4 Å off the site, and one S atom has moved 1.3 Å towards the defect's site.", "The defect's own relaxation in HSE06 gained 0.03 eV at +2, 0.07 eV at +1, 0.01 eV at 0, 0.03 eV at −1, 0.04 eV at −2, 0.01 eV at −3 and 0.08 eV at −4.", "At a charge of −4 the defect can capture a hole from the valence-band top, which frees 1.18 eV. Its luminescence isn't settled, since its levels aren't, so these numbers are only for information. The atoms then move, by 11.4 amu^½ Å in mass-weighted distance, and give 0.60 eV to phonons, so the emission peaks at 0.57 eV. By the forces that set off that motion, the phonons' mean energy is 10 meV, and so the Huang–Rhys factor is 59. That makes the band 0.18 eV wide at half its height in the cold, and 0.42 eV at 300 K. The two states' parabolas cross 0.13 eV up, which is the classical barrier to capture without light. Any error in HSE06's gap passes into these energies. This capture is at the level (−3/−4), 1.18 eV above the valence-band top and 0.66 eV below the conduction-band bottom. That isn't among the levels above, since the state at a charge of −3 misses being stable by 0.20 eV where it comes nearest. In that state, with one unpaired electron and 66% of the atoms' spin on one Rh, it has 6 S at 2.32 to 2.71 Å, where Sb had 5 S at 2.43 to 2.83 Å, and lies 0.3 Å off the site, and one S atom has moved 1.2 Å towards the defect's site.", "At a charge of +2 and −4 at least one starting structure didn't settle, or moved atoms too far out for this cell, and is left out. Where Rh has a partly filled d or f shell, its levels are less sure, since its starting structures and spins come from semilocal functionals, and a hybrid too can misplace such a shell. That near the valence-band top, and at so high a charge, (+2/0) may not lie in the gap at all, given the error of the correction for the cell's size. The search stops at a charge of −4, though the defect may have room for more electrons. So a level may be missing where the Fermi level is high.", "These further numbers aren't settled. Another state at a charge of +2 isn't counted, since a rearrangement reached the far half of the cell before the hybrid's own relaxation. If it is counted, then by HSE06's own states, at +2, +1, 0, −1, −2, −3 and −4, (+2/0) lies 0.40 eV above the valence-band top."], "on DD-RSH-CAM": ["The defect's levels aren't settled, since at a charge of +2 a rearrangement reached the far half of the cell. Started from the same rearrangement, the perfect supercell gains nothing that matters in PBEsol, so the rearrangement is the defect's own, and reaches too far for this cell. The study goes on without counting those runs of the defect, so none of the numbers below is settled.", "Our DFT code then relaxed the perfect cell and ten of the defect's structures in DD-RSH-CAM, on the same lattice but without dispersion forces. The perfect cell's atoms moved by up to 0.03 Å, which gained 0.10 eV, and the defect's structures were given the same moves beforehand. The valence-band top and the gap of 1.81 eV are DD-RSH-CAM's by our DFT code for the crystal's own cell, whose atoms were relaxed likewise, but on a k-mesh and with its symmetry kept. That widened the gap by 0.01 eV. DD-RSH-CAM's share of exact exchange falls from 100% at short range to 9% at long range, which is the inverse of the crystal's electronic permittivity, and is half way between at 0.4 Å.", "At each structure's end our DFT code searched for a lower electronic state, with the net spin free. The atoms were held in that search, so it can miss a state that is lower only once they have moved. For the states that count it found none more than 0.03 eV lower.", "At a charge of −3 the defect was also relaxed from the structure and spin that it has in HSE06, which gave no clearly lower state that it holds tightly.", "As the Fermi level rises through the gap, the defect's charge goes from +2 to 0, then −2, then −4. (+2/0) lies 0.12 eV above the valence-band top and 1.69 eV below the conduction-band bottom. It takes more than one electron at once, but there the charge −3 lies 0.06 eV higher, so near that a negative U isn't shown.", "Counting from the valence-band top, the study from r²SCAN+rVV10's energies, in HSE06's gap of 1.8 eV, has (+2/+1) at 0.03 eV; (+1/0) at 0.22 eV; (0/−2) at 1.32 eV; (−2/−4) at 1.35 eV. That puts (+2/+1) 1.80 eV, (+1/0) 1.61 eV, (0/−2) 0.51 eV and (−2/−4) 0.47 eV below HSE06's conduction-band bottom. That study's energy at a charge of +1 isn't plain r²SCAN's, whose self-interaction tends to spread a carrier. The trapped hole's energy is taken from its orbital, as calculated in the same structure without that carrier.", "At a charge of 0, it has 5 S at 2.23 to 2.39 Å, where Sb had 5 S at 2.44 to 2.83 Å, and lies 0.3 Å off the site. At a charge of +2, it has 5 S at 2.23 to 2.37 Å, where Sb had 5 S at 2.44 to 2.83 Å, and lies 0.4 Å off the site, and 2 S atoms have moved 0.9 Å towards the defect's site, and two S have formed a bond of 2.05 Å. At a charge of −2, it has 6 S at 2.32 to 2.42 Å, where Sb had 5 S at 2.44 to 2.83 Å, and lies 0.4 Å off the site, and one S atom has moved 1.3 Å towards the defect's site. At a charge of −4, it has 6 S at 2.32 to 2.44 Å, where Sb had 5 S at 2.44 to 2.83 Å, and lies 0.4 Å off the site, and one S atom has moved 1.3 Å towards the defect's site.", "The defect's own relaxation in DD-RSH-CAM gained 0.03 eV at +2, 0.08 eV at +1, 0.01 eV at 0, 0.02 eV at −1, 0.03 eV at −2, 0.37 eV at −3 and 0.04 eV at −4.", "At a charge of −2 the defect can capture a hole from the valence-band top, which frees 1.26 eV. Its luminescence isn't settled, since its levels aren't, so these numbers are only for information. The atoms then move, by 8.8 amu^½ Å in mass-weighted distance, and give 0.62 eV to phonons, so the emission peaks at 0.63 eV. Of that relaxation, 0.06 eV is the correction for the cell's size, mostly for the ions' polarisation beyond it. The motion and its forces are only those within the cell. By the forces that set off that motion, the phonons' mean energy is 14 meV, and so the Huang–Rhys factor is 46. That makes the band 0.22 eV wide at half its height in the cold, and 0.43 eV at 300 K. The two states' parabolas cross 0.16 eV up, which is the classical barrier to capture without light. Any error in DD-RSH-CAM's gap passes into these energies. This capture is at the level (−1/−2), 1.26 eV above the valence-band top and 0.56 eV below the conduction-band bottom. That isn't among the levels above, since the state at a charge of −1 misses being stable by 0.11 eV where it comes nearest. In that state, with one unpaired electron and 54% of the atoms' spin on one Sb, it has 6 S at 2.32 to 2.46 Å, where Sb had 5 S at 2.44 to 2.83 Å, and lies 0.4 Å off the site, and one S atom has moved 1.2 Å towards the defect's site.", "At a charge of +2 and −4 at least one starting structure didn't settle, or moved atoms too far out for this cell, and is left out. Where Rh has a partly filled d or f shell, its levels are less sure, since its starting structures and spins come from semilocal functionals, and a hybrid too can misplace such a shell. That near the valence-band top, and at so high a charge, (+2/0) may not lie in the gap at all, given the error of the correction for the cell's size. The search stops at a charge of −4, though the defect may have room for more electrons. So a level may be missing where the Fermi level is high.", "These further numbers aren't settled. Another state at a charge of +2 isn't counted, since a rearrangement reached the far half of the cell before the hybrid's own relaxation. If it is counted, then by DD-RSH-CAM's own states, at +2, +1, 0, −1, −2, −3 and −4, (+2/0) lies 0.38 eV above the valence-band top."]}, "run_times": ["HSE06 single point, with a search for lower states, in our DFT code, 2 runs (60 atoms): 306 to 473 s each on 8 vCPUs (Intel Xeon).", "HSE06 relaxation, with a search for lower states, in our DFT code, 12 runs (60 atoms): 215 to 2,180 s each on 8 vCPUs (AMD EPYC, Intel Xeon).", "HSE06 band edges of the host in our DFT code, 2 runs (20 atoms): 41 to 46 s each on 16 vCPUs (AMD EPYC).", "HSE06 relaxation of the host's own cell in our DFT code (20 atoms): 162 s on 8 vCPUs (Intel Xeon).", "DD-RSH-CAM single point, with a search for lower states, in our DFT code, 2 runs (60 atoms): 331 to 569 s each on 8 vCPUs (AMD EPYC, Intel Xeon).", "DD-RSH-CAM relaxation, with a search for lower states, in our DFT code, 12 runs (60 atoms): 440 to 3,029 s each on 8 vCPUs (AMD EPYC, Intel Xeon).", "DD-RSH-CAM band edges of the host in our DFT code, 2 runs (20 atoms): 74 to 147 s each on 16 vCPUs (Intel Xeon).", "DD-RSH-CAM relaxation of the host's own cell in our DFT code (20 atoms): 129 s on 8 vCPUs (AMD EPYC)."]}